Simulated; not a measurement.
{"formula": "ZnO2", "space_group": "Pa-3", "property": "point defect", "of": {"defect": "Zn vacancy"}, "method": {"name": "HSE06 supercell at one k-point, with the atoms held where r²SCAN left them after a search in PBEsol, and corrected for its size", "program": "VASP 6.6.1, with our DFT code for the band gap and the permittivities, and pydefect 0.10.1 for the correction", "known_error": "This sort of defect wasn't checked systematically, but donors' levels deeper than 0.1 eV were 0.3 eV from measured ones on average, and anion vacancies' 0.5 eV."}, "notes": ["Each charge's spin was chosen in PBEsol, at a k-point that splits degenerate levels, so a higher one may be the true one.", "The remaining notes are on the crystal's structure and ground state.", "The gap in r²SCAN is typically 20 to 30% too narrow, by our tests."], "caution": "Some of these results are doubtful; see the notes after them.", "values": {"host_band_gap_eV": 4.47, "stable_charges": null, "transition_levels": [{"charges": "0/-2", "above_valence_band_eV": null, "below_conduction_band_eV": null}]}, "structure": {"cell": {"a": 4.873}, "sites": [["Zn", "4a", 0, 0, 0], ["O", "8c", 0.4122, 0.4122, 0.4122]], "relaxed_in": "r²SCAN", "starting_structure": "a calculated one from the Materials Project"}, "ground_state": {"method": "r²SCAN", "program": "our DFT code", "energy_above_hull_meV_per_atom": 213, "magnetic_order": "none"}, "notes_on_the_results": {"notes": ["Charges from +2 to −2 were calculated, in a supercell of 96 atoms whose images lie 9.7 Å apart. There, at one mean-value k-point, away from Γ, VASP relaxed 14 defect structures with PBEsol, and then, with r²SCAN, the best at each charge that the defect held. A relaxation stops, often at its first step in the second functional, once it is predicted to gain under 4 meV more in the first or 8 meV in the second, and that gain is counted. One that runs out of steps may have up to 50 meV left. The size correction (after Kumagai and Oba) uses a static permittivity of 9.9.", "VASP then ran HSE06 on three of the defect's structures and on the perfect cell, with the atoms held. Those are the states that were stable in r²SCAN or might become so, and the hybrid hasn't tested any other charge. The valence-band top is the perfect cell's highest level, moved by r²SCAN's step from its k-point to the true top, and the gap of 4.5 eV is HSE06's by our DFT code.", "The study in r²SCAN has these doubts. A separate search, for the crystal's doping limits, found this defect lower, with a formation energy at the valence-band top of 5.93 eV at a charge of −3 and 8.44 eV at −4. So which charges are stable isn't settled, nor is any level or energy that this undercuts. Two or more of the vacancy's holes can bond the anions around it in many ways, and the search began from few of those. In our tests on cations' vacancies a wider one lowered some states by over 1 eV, and changed the stable charges of 25 of 38, mostly by adding a positive one low in the gap. So at the charges that hold that many holes the energy may be too high, and a stable charge or a level may be missing or wrong. Whether a charge more positive than −1 is stable isn't known, since that turns on an energy that this method can't give. The hybrid ran only on its structures, so a level beside a charge of −3 and −4 isn't settled here either.", "As the Fermi level rises through the gap, the defect's charge seems to go from 0 to −2. (0/−2) isn't settled: at a charge of −1, its hole might trap itself in so polar a crystal, and no distortion that would trap it was calculated. The charge of 0 may not be stable at all, since the state at a charge of −1 may lie lower. No positive state was found to be stable in the gap (though the crossing (+1/0) lies only 0.06 eV inside the valence band).", "Counting from the valence-band top, the study from r²SCAN's energies, in the same gap, has (0/−1) not settled; (−1/−2) not settled. Not all of that study's levels are settled.", "At a charge of 0, with two unpaired electrons, its 6 nearest O (at first 2.10 Å away) move about 0.1 Å outwards. At a charge of −2, its 6 nearest O (at first 2.10 Å away) move about 0.1 Å outwards.", "At a charge of 0 a carrier has a wide orbital, which in so small a cell gains up to 0.14 eV too much by exchange with itself, so it may be bound that much less.", "These further numbers aren't settled. By HSE06's own states, at +1, 0 and −2, (0/−2) lies 0.65 eV above the valence-band top. The energy of so spread a hole depends on the cell. At its one k-point, the perfect crystal's highest filled level lies 0.25 eV below the valence-band top, and the hole gains up to 0.14 eV by exchange with itself.", "HSE06 often makes so wide a gap too narrow, by a few tenths of an eV or, in the widest, by over 2 eV, so levels may lie further from one edge or both than is given, and one just inside the true gap may be missed.", "The remaining notes are on the crystal's structure and ground state.", "Learned potentials relaxed some other structures of this formula and put them higher, and DFT didn't calculate them, so one may still be lower."]}, "run_times": {"this_property": ["Our DFT code, r²SCAN single point (12 atoms, 5×5×5 k-mesh): 4 s on 4 vCPUs (AMD EPYC).", "Our DFT code, HSE06 single point with band energies, 2 runs (12 atoms, 5×5×5 k-mesh): 24 s (bands at 1 k-point) and 27 s (bands at 2 k-points) on 16 vCPUs.", "Our DFT code, r²SCAN single point with band energies (12 atoms, 250 k-points, bands at 4 k-points): 5 s on 4 vCPUs (AMD EPYC).", "Our DFT code, r²SCAN DFPT Γ-point phonons, permittivity and Born charges with their ground state (12 atoms, 5×5×5 k-mesh, further k-points of its own for the field's response): 15 s on 16 vCPUs (AMD EPYC).", "pydefect, finite-size charge corrections, 16 runs: 2 to 4 s each on 4 vCPUs (AMD EPYC), summing to 49 s.", "Its runs, timed or not, include those on the perfect crystal, and the semilocal search for the defect's structures."]}}